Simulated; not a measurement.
{"formula": "Sc6PtAu5", "space_group": "Immm", "property": "orbital make-up of the electronic states", "method": {"name": "r²SCAN, with Löwdin's projections of the states", "program": "our DFT code", "known_error": "In our tests on 61 crystals, our DFT code and VASP agreed within 0.05 eV on a centre and 1 point on a share nine times in ten, but another choice of orbitals often changes a share by 10 to 60% of itself, and typically moves a centre by 0.1 eV, or by 0.3 for an early metal's d and 0.7 for a metal's p."}, "notes": ["Our DFT code projects the states on free atoms' orbitals, made orthogonal by Löwdin's method, and our own script averages over energy, so counts and shares are approximate.", "A shell's centre is the mean energy of the middle 80% of its filled states, over all its element's atoms, and its marks are the means around their 10% and 90% points. Its count includes its share of the bonds, so a formally empty shell has one too.", "Energies are from the Fermi level, and states are counted down to −12 eV, or −17 for Sc 3d. A shell may have gaps between its marks, so its centre is a mean and needn't be a level. Weight in a distant band can pull a mark far out, and the centre too.", "Densities of states are of both spins, and are converged to about 5%, except beside narrow peaks and in dips. Those at the Fermi level are averaged over about 0.1 eV, so beside a steep edge they take in its tail.", "The rest of the states lies in shells that aren't named, such as most elements' outer s, or in no orbital, as between the atoms. Most metals' empty p shells aren't projected on, so their neighbours' counts and shares take in part of that weight.", "The d shell of Sc is wide enough to take in part of the neighbours' states, so its weight in the filled states and at the Fermi level can be too high.", "These states are calculated without spin–orbit coupling, which would split Au 5d and Pt 5d."], "structure": {"cell": {"a": 4.763, "b": 6.734, "c": 14.281}, "sites": [["Sc", "4g", 0, 0.2423, 0], ["Sc", "8l", 0, 0.2542, 0.3366], ["Pt", "2b", 0, 0.5, 0.5], ["Au", "2c", 0.5, 0.5, 0], ["Au", "4i", 0, 0, 0.1726], ["Au", "4j", 0.5, 0, 0.335]], "relaxed_in": "r²SCAN", "starting_structure": "a calculated one from the Alexandria database"}, "values": {"filled_shells": {"Sc 3d": {"electrons_per_atom": 1.8, "centre_eV": -2.56, "lower_mark_eV": -5.8, "upper_mark_eV": -0.3}, "Pt 5d": {"electrons_per_atom": 9.0, "centre_eV": -3.67, "lower_mark_eV": -4.9, "upper_mark_eV": -2.6}, "Au 5d": {"electrons_per_atom": 9.6, "centre_eV": -5.24, "lower_mark_eV": -6.0, "upper_mark_eV": -4.0}}, "states_at_the_fermi_level_per_eV_per_atom": 0.58, "mean_states_per_eV_per_atom_in_ranges_from_the_fermi_level": {"−1.5 to 0 eV": 0.53, "−0.3 to 0 eV": 0.58, "0 to 0.3 eV": 0.66, "0 to 1.5 eV": 1.13}, "shares_at_the_fermi_level_percent": {"Sc 3d": 61, "Au 5d": 7, "Pt 5d": 3, "the rest": 30}, "states_at_the_fermi_level_per_eV_per_atom_of_its_element": {"Sc 3d": 0.71, "Pt 5d": 0.19, "Au 5d": 0.094}}, "ground_state": {"method": "r²SCAN", "program": "our DFT code", "energy_above_hull_meV_per_atom": 6, "magnetic_order": "none"}, "notes_on_the_results": {"notes": ["Within 1.5 eV of the Fermi level the density of states, per eV and atom and averaged over about 0.1 eV, is highest (1.47) at +0.70 eV. Within 1.5 eV of the Fermi level it is lowest (0.26) at the lower end of that range."]}, "run_times": {"this_property": ["Our DFT code, r²SCAN single point with density of states (12 atoms, 8×8×8 k-mesh, 15×15×15 k-mesh for the density of states): 67 s on 16 vCPUs (AMD EPYC)."]}}